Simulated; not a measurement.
{"formula": "NiIn", "space_group": "P6/mmm", "property": "electron–phonon coupling and superconductivity", "method": {"name": "Harmonic phonons and their coupling to the electrons by linear response in r²SCAN, without spin–orbit coupling, and then the isotropic Eliashberg equations, with an assumed μ* of 0.13, the conventional value (arXiv:cond-mat/9604124), which we take at the phonons' root mean square energy", "program": "dft", "known_error": "In our tests on 39 superconductors it gave 0.3 to 5.5 times the measured transition temperature, and typically 1.3 times, on 20 its λ was typically 1.5 times the value inferred from experiment, and a few metals that hardly superconduct, or don't, got transitions of up to 12 K."}, "notes": ["The mesh of phonons stands for a supercell 13 Å wide. The electrons' smearing of 0.4 eV, with which the phonons were calculated, can hide a weak charge-density wave. For the sums over the Fermi surface, the phonons and their coupling were interpolated onto a much denser mesh.", "A transition temperature of zero means that none was found down to 0.1 K."], "caution": "Some of these results are doubtful; see the notes after them.", "structure": {"cell": {"a": 5.218, "c": 4.331}, "sites": [["Ni", "3f", 0.5, 0, 0], ["In", "1a", 0, 0, 0], ["In", "2d", "1/3", "2/3", 0.5]], "relaxed_in": "r²SCAN", "starting_structure": "a calculated one from the Materials Project"}, "values": {"electron_phonon_coupling_lambda": 0.18, "lambda_by_the_element_that_moves": {"Ni": 0.07, "In": 0.11}, "three_lowest_branches_share_of_lambda_percent": 18, "most_strongly_coupled_share_of_the_zone_that_gives_half_of_lambda_percent": 38, "superconducting_temperature_K": 0.0, "superconducting_temperature_at_other_mu_star_K": {"0.10": 0, "0.16": 0}, "superconducting_temperature_anisotropic_K": 0.0, "sommerfeld_coefficient_with_phonon_enhancement_mJ_per_K2_per_mol_of_formula_units": 2.3, "states_of_both_spins_at_fermi_level_per_eV_per_atom": 0.41, "plasma_energy_eV": 5.2, "root_mean_square_fermi_speed_1e6_m_per_s": 0.65, "coupling_weighted_logarithmic_mean_phonon_energy_meV": 15, "coupling_weighted_root_mean_square_phonon_energy_meV": 18, "lambda_times_mean_square_phonon_energy_meV2": 57, "phonon_energy_below_which_half_of_lambda_lies_meV": 16, "highest_phonon_energy_meV": 32}, "ground_state": {"method": "r²SCAN", "program": "dft", "energy_above_hull_meV_per_atom": 0, "magnetic_order": "none"}, "notes_on_the_results": {"notes": ["With an eighth of the points on the mesh for the Fermi surface, λ comes out 3% lower. The full mesh's density of states is within 3% of the converged one. The phonons' own mesh wasn't refined. The phonons were calculated directly at none of the wavevectors that would double the primitive cell, so an instability there could be missed.", "The remaining notes are on the crystal's structure and ground state.", "Learned potentials relaxed some other structures of this formula and put them higher, and DFT didn't calculate them, so one may still be lower."]}, "run_times": {"this_property": ["r²SCAN single point, 2 runs (6 atoms): 6 s (150 k-points) and 8 s (1,200 k-points) on 4 vCPUs.", "r²SCAN relaxation (6 atoms, 441 k-points, 4 steps): 9 s on 4 vCPUs (AMD EPYC).", "r²SCAN DFPT electron–phonon coupling with its ground state, Boltzmann resistivity and Eliashberg equations (6 atoms, 9×9×9 k-mesh, 3×3×3 q-mesh, 20×20×20 fine k- and q-mesh): 30 min on 60 vCPUs (AMD EPYC).", "Together these used 30 vCPU-hours."]}}